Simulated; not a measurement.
{"formula": "DyZn5Al3", "space_group": "I4/mmm", "property": "electric field gradients and quadrupole couplings", "method": {"name": "r²SCAN", "program": "our DFT code", "known_error": "In our tests on 74 crystals, 83 quadrupole couplings of various elements lay typically 10% from the measured ones, and within 25% four times in five, though small ones can be far off."}, "notes": ["The gradients are for atoms at rest. Vzz is the tensor's principal value of largest size. A coupling is the size of eQVzz/h, for the isotope's tabulated quadrupole moment Q (Stone, IAEA, INDC(NDS)-0833, 2021). A site's number counts its element's sites in the structure's order.", "In our tests on five metals of lanthanides with 4f in the core, each relaxed in both codes, our DFT code's and VASP's gradients at atoms other than the lanthanide and Pt differed by up to a quarter, and small ones and their asymmetries by more.", "Any hyperfine field from the 4f moments of Dy is left out.", "The remaining notes are on the crystal's structure and ground state.", "Dy is calculated as trivalent, with its 4f electrons held in the core, so their moment and levels are left out. Its PAW file is pslibrary's, regenerated with an added f projector that was set by agreement with VASP."], "caution": "Some of these results are doubtful; see the notes after them.", "structure": {"cell": {"a": 8.483, "c": 16.402}, "sites": [["Dy", "4c", 0, 0.5, 0], ["Dy", "4e", 0, 0, 0.2198], ["Zn", "8h", 0.3474, 0.3474, 0], ["Zn", "16m", 0.1631, 0.1631, 0.0791], ["Zn", "16n", 0, 0.3491, 0.1733], ["Al", "8f", 0.25, 0.25, 0.25], ["Al", "16n", 0, 0.2327, 0.3618]], "relaxed_in": "r²SCAN", "starting_structure": "a calculated one from the Open Quantum Materials Database"}, "values": {"sites": {"Dy1": {"Vzz_1e21_V_per_m2": null}, "Dy2": {"Vzz_1e21_V_per_m2": null}, "Zn1": {"Vzz_1e21_V_per_m2": null}, "Zn2": {"Vzz_1e21_V_per_m2": 3.96, "asymmetry": 0.78, "isotope": "67Zn", "quadrupole_coupling_size_MHz": 11.7, "highest_NQR_line_MHz": 3.21}, "Zn3": {"Vzz_1e21_V_per_m2": 4.0, "asymmetry": 0.37, "isotope": "67Zn", "quadrupole_coupling_size_MHz": 11.8, "highest_NQR_line_MHz": 3.45}, "Al1": {"Vzz_1e21_V_per_m2": 1.44, "asymmetry": 0.61, "Vzz_axis": "at 67° to its shortest bond (to Zn)", "isotope": "27Al", "quadrupole_coupling_size_MHz": 5.1, "highest_NQR_line_MHz": 1.44}, "Al2": {"Vzz_1e21_V_per_m2": -1.42, "asymmetry": 0.13, "Vzz_axis": "at 60° to its shortest bond (to Zn)", "isotope": "27Al", "quadrupole_coupling_size_MHz": 5.03, "highest_NQR_line_MHz": 1.5}}}, "ground_state": {"method": "r²SCAN", "program": "our DFT code", "energy_above_hull_meV_per_atom": 14, "magnetic_order_without_4f_moments": "none"}, "notes_on_the_results": {"notes": ["In 10²¹ V/m², Vzz comes out as +6.93 (asymmetry 0.61) at Dy1 and −0.99 (asymmetry 0.00) at Dy2. That isn't given as a value, since the 4f electrons are frozen as a round shell, which leaves out their own gradient.", "In 10²¹ V/m², Vzz comes out as −0.53 (asymmetry 0.55) at Zn1. That isn't given as a value, since it changes much with the k-points.", "By Löwdin's projections, Al1's p orbital along the axis of Vzz holds 0.84 electrons, and the two across it 0.98 each on average; Al2's p orbital along the axis of Vzz holds 0.96 electrons, and the two across it 0.89 each on average. These counts move charge from anions to cations, so they compare only between sites with like neighbours, and to about 0.03 electron. In our tests an imbalance of under 0.2 electron followed the gradient poorly.", "At Zn2 and Zn3, a coarser mesh of k-points may change the gradient by up to a quarter, or by 0.04 × 10²¹ V/m² where it is small."]}, "run_times": {"this_property": ["Our DFT code, r²SCAN single point with electric field gradients, 2 runs (36 atoms): 18 s (5×5×5 k-mesh) and 26 s (200 k-points) on 16 vCPUs (AMD EPYC).", "Our DFT code, r²SCAN single point (36 atoms, 147 k-points): 46 s on 16 vCPUs (AMD EPYC).", "Together these used 24 vCPU-minutes."]}}